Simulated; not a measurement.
{"formula": "Ge", "space_group": "P4_32_12", "property": "second-order optical susceptibility", "method": {"name": "the symmetry of the structure as r²SCAN relaxed it, within 0.03 Å", "program": "dft", "known_error": "It is exact for that structure, but the relaxation can lose a weak distortion, and can't find one that the starting structure's symmetry forbids."}, "notes": ["It is zero at low frequency, since the point group allows only d₁₄ = −d₂₅, which Kleinman's symmetry forbids there. At higher frequencies d₁₄ needn't be zero.", "The remaining notes are on the crystal's structure and ground state.", "The measured crystal that matches it was made under high pressure, and may be only metastable at normal pressure.", "A real form can lie above another if it is made at high pressure or temperature. DFT can also misrank two forms, as r²SCAN puts rutile above anatase, and hcp Co above bcc."], "caution": "The crystal's structure or ground state is in some doubt; see the notes after the results.", "structure": {"cell": {"a": 5.948, "c": 7.09}, "sites": [["Ge", "4a", 0.0846, 0.0846, 0], ["Ge", "8b", 0.1272, 0.6692, 0.9944]], "relaxed_in": "r²SCAN", "starting_structure": "a measured one from the Crystallography Open Database"}, "values": {"powder_d_pm_per_V": 0.0, "largest_d_with_pump_and_harmonic_polarised_alike_pm_per_V": 0.0}, "ground_state": {"method": "r²SCAN", "program": "dft", "energy_above_hull_meV_per_atom": 177, "magnetic_order": "none"}, "notes_on_the_results": {"notes": ["The remaining notes are on the crystal's structure and ground state.", "Another structure of this formula, a measured one (COD 9011999) in space group Fd-3m, lies 176 meV per atom below the crystal.", "At its size, the gap in r²SCAN is typically 20 to 40% too narrow, by our tests, and can be under half the real one."]}}